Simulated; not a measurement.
{"formula": "Ga2TeSe2", "space_group": "I4_1md", "property": "a calculation that gave no result", "of": {"calculation": "a switching path"}, "method": {"name": "a switching path, for the crystal as relaxed in r²SCAN+rVV10", "program": "The DFT code for the ground state"}, "notes": ["The remaining notes are on the crystal's structure and ground state.", "The gap in r²SCAN+rVV10 is typically 20 to 30% too narrow, by our tests.", "With spin–orbit coupling a gap in r²SCAN+rVV10 is usually too narrow, so it needn't be nearer the real one than the gap without."], "structure": {"cell": {"a": 7.279, "c": 10.672}, "sites": [["Ga", "8b", 0, 0.2252, 0], ["Te", "4a", 0, 0, 0.5994], ["Se", "8b", 0, 0.2497, 0.2256]], "relaxed_in": "r²SCAN+rVV10", "starting_structure": "a calculated one from the Materials Project"}, "ground_state": {"method": "r²SCAN+rVV10", "program": "dft", "energy_above_hull_meV_per_atom": 0, "magnetic_order": "none"}, "notes_on_the_results": {"notes": ["The polarisation would be the change from a reference, a non-polar structure halfway to the reversed crystal, and each one that DFT was given couldn't be relaxed, or changed too far as it relaxed. The search found only far references, which take a large shear, or a shift of over 1.2 Å for some atom or 0.56 Å as a root mean square. A real crystal may well not switch by so long a route. Of three far references that were found, DFT was given only the one that a learned potential, PET-OMat, chose after relaxing each itself. No value here is the potential's."]}, "run_times": {"this_calculation": ["The learned potential PET-OMat, screening of polarisation-switching paths (10 atoms, 3 paths): 14 s on 4 vCPUs (Intel Xeon).", "r²SCAN+rVV10 relaxation (10 atoms, 45 k-points, 25 steps): 56 s on 4 vCPUs (AMD EPYC).", "r²SCAN+rVV10 relaxation, 2 runs (10 atoms): 15 s (192 k-points, 7 steps) and 16 s (400 k-points, 4 steps) on 16 vCPUs (AMD EPYC).", "Together these used 13 vCPU-minutes."]}}